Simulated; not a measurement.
{"material": "ZnO with Mg on 50% of the cation sites, with the dopants filling whole columns along c, stress-free", "series": ["ZnO with 24 Mg on cation sites, in a cell of 48 formula units, stress-free: the dopants' arrangement changes", "ZnO with n Mg on cation sites, in a cell of 48 formula units, with the dopants filling whole columns along c, stress-free: the number n changes"], "method": "Plane-wave PAW DFT in our DFT code, with static nuclei, in a neutral periodic cell of 48 formula units, Zn24Mg24O48. Structures were searched with the learned potential PET-MAD, which also proposed the steps, and relaxed on r²SCAN+rVV10's forces at the k-point (¼, ¼, ¼). Values in r²SCAN, PBEsol and LDA are each relaxed again in that functional, on its own lattice, and HSE06's are single points on the r²SCAN+rVV10 structures. Energies, gaps and charges are taken on four k-points that include Γ, after a search for lower electronic states, which also tries spin in the main method, and in the others if the gap is narrow. A gap is between the last filled and the first empty level there, a defect's included. The smooth cutoff is centred at 570 eV, or 510 eV in HSE06. The cell's size and c/a are free, and it keeps its hexagonal shape. Coordinations are Hoppe's effective ones, with their weighted bond lengths. The dopants' and vacancies' sites aren't searched again in the reversed state, so it can differ in energy. Uniform reversal is a climbing elastic band on which the columns of atoms along c are held in step. The atoms are otherwise free. A barrier is its top over the starting state. That top wasn't tested for a second unstable direction, so a lower way may lie beside it. The polarisation is half the charge that a reversal moves along c, by Berry phases. Those phases, and the images' and the reversed state's energies, are at (¼, ¼, ¼). The steepest slope is the field along c at which the band's own path would run downhill throughout. Nothing is relaxed in a field, so it only estimates the intrinsic coercive field. Real films switch by nuclei and moving walls, at lower fields. The free path holds no atoms, and its barrier depends on the cell's size. It was searched with PET-MAD, on which its way between the saddles rests. The other methods have only the saddle that is highest in the main one.", "known_errors": ["The checks against measurements give mean differences, for r²SCAN+rVV10 unless another method is named. Our marks were set beforehand. A value's is in brackets, and changes between compositions or stresses have to be within 50% of their size, with 80% going the right way.", "The polarisation, against the remanent one of AlScN, AlBN, AlYN, AlGdN, GaScN and ZnMgO films: 7% off on 15 values (mark 10%); the changes are 37% off; 6 of 6 go the right way. This met our marks.", "The steepest slope of a uniform reversal's energy against its polarisation, in stress-free cells, against alloy films' coercive fields: 4.0 times as large on 9 values (mark 50%). This missed our marks. In clamped AlScN it's 6 times. Films switch by nuclei and moving walls.", "That slope's relative changes, against those of coercive fields: the changes are 39% off; 12 of 14 go the right way. This met our marks.", "Barriers have no measured values. Other dopants weren't checked, nor the effects of vacancies.", "VASP's r²SCAN+rVV10 differs by 1% on 6 barriers (of 228 meV per formula unit on average).", "In undoped crystals, on 24 barriers (of 409 meV per formula unit on average), the differences from the RPA are 3% for r²SCAN+rVV10, 4% for r²SCAN, 8% for PBEsol, 4% for LDA and 2% for HSE06.", "The free path is searched twice, the second time harder, and the lower sound one is kept. ", "Our DFT code warns that the Berry phases' mesh is coarse, but 2×2×4 k-points changed 7 polarisations by 0.2% at most.", "Another quasi-random arrangement of the dopants changed 12 uniform barriers by 4% on average, and 19 meV per formula unit at most."], "starting_state": {"r²SCAN+rVV10": {"a_A": 3.247, "c_A": 5.133, "c_over_a": 1.581, "mean_u": 0.3853, "least_and_most_buckling_of_a_column_A": [0.58, 0.6], "volume_per_cation_site_A3": 23.44, "by_element": {"Zn": {"coordination": 4.0, "bond_A": 1.973, "bader_charge_e": 1.27}, "Mg": {"coordination": 4.0, "bond_A": 1.963, "bader_charge_e": 1.73}, "O": {"coordination": 4.0, "bond_A": 1.968, "bader_charge_e": -1.5}}}, "gap_eV": {"r²SCAN+rVV10": 2.49, "HSE06": 3.75}}, "uniform_reversal": {"by the layered hexagonal structure": {"motion": "Each buckled layer flattens, and buckles the other way.", "barrier_meV_per_formula_unit": {"r²SCAN+rVV10": 37.6, "r²SCAN": 44.4, "PBEsol": 42.0, "LDA": 38.6, "HSE06": 52.0}, "polarisation_uC_per_cm2": {"r²SCAN+rVV10": 80.8, "r²SCAN": 80.6, "PBEsol": 80.8, "LDA": 82.8}, "steepest_slope_as_a_field_there_and_back_MV_per_cm": {"r²SCAN+rVV10": [10.5, 10.5], "r²SCAN": [11.6, 11.7], "PBEsol": [10.8, 10.8], "LDA": [10.6, 10.6]}, "reversed_state's_energy_meV_per_formula_unit": {"r²SCAN+rVV10": 0.0, "r²SCAN": 0.0, "PBEsol": 0.0, "LDA": 0.0}, "r²SCAN+rVV10": {"anions'_mean_travel_against_the_cations_A": 1.178, "effective_charge_of_an_anion_over_that_travel_e": -2.01, "images": {"charge_switched_uC_per_cm2": [0.0, 6.6, 14.3, 24.4, 38.1, 58.5, 80.4, 102.7, 123.4, 137.0, 147.3, 155.0, 161.5], "energy_meV_per_formula_unit": [0.0, 5.3, 17.0, 30.5, 37.6, 26.1, 6.8, 25.8, 37.6, 30.5, 17.0, 5.3, 0.0], "largest_force_left_eV_per_A": 0.02}}, "top": {"r²SCAN+rVV10": {"a_A": 3.376, "c_A": 4.6, "c_over_a": 1.362, "mean_u": 0.444, "least_and_most_buckling_of_a_column_A": [0.25, 0.26], "volume_per_cation_site_A3": 22.71, "by_element": {"Zn": {"coordination": 4.0, "bond_A": 1.99, "bader_charge_e": 1.29}, "Mg": {"coordination": 4.0, "bond_A": 1.982, "bader_charge_e": 1.74}, "O": {"coordination": 4.0, "bond_A": 1.986, "bader_charge_e": -1.51}}}, "gap_eV": {"r²SCAN+rVV10": 2.48, "HSE06": 3.72}}}}, "lowest_free_path_found": {"search": "PET-MAD relaxed 10 paths, towards 1 reversed state. The one that was kept, by its r²SCAN+rVV10 top, began as the route by the layered hexagonal structure, taken as a moving front. It has 2 high summits in PET-MAD, of which r²SCAN+rVV10 refined 1.", "barrier_meV_per_formula_unit": {"r²SCAN+rVV10": 37.6, "r²SCAN": 44.3, "PBEsol": 41.8, "LDA": 38.5, "HSE06": 52.0}, "note": "Its columns are in step at its top, as at a saddle of uniform reversal, though a single atom can lead the motion there.", "r²SCAN+rVV10": {"barrier_eV_per_cell": 1.8, "columns_at_the_top": {"under a fifth of the way": 0, "on their way": 24, "over four fifths of the way": 0}}, "top": {"r²SCAN+rVV10": {"a_A": 3.377, "c_A": 4.598, "c_over_a": 1.361, "mean_u": 0.5557, "least_and_most_buckling_of_a_column_A": [-0.26, -0.25], "volume_per_cation_site_A3": 22.71, "by_element": {"Zn": {"coordination": 4.1, "bond_A": 1.99, "bader_charge_e": 1.29}, "Mg": {"coordination": 4.0, "bond_A": 1.983, "bader_charge_e": 1.74}, "O": {"coordination": 4.0, "bond_A": 1.987, "bader_charge_e": -1.51}}}, "gap_eV": {"r²SCAN+rVV10": 2.47, "HSE06": 3.72}}}, "changes": {"from": "ZnO with Mg on 50% of the cation sites, stress-free", "the barrier to uniform reversal by the layered hexagonal structure, in meV per formula unit": {"r²SCAN+rVV10": 6.6, "r²SCAN": 6.8, "PBEsol": 6.6, "LDA": 6.9, "HSE06": 6.6, "methods_agree_on_the_sign": "yes"}, "the barrier on the lowest free path found, in meV per formula unit": {"r²SCAN+rVV10": 6.6, "r²SCAN": 6.8, "PBEsol": 6.5, "LDA": 6.9, "HSE06": 6.8, "methods_agree_on_the_sign": "yes"}, "the polarisation that reverses by the layered hexagonal structure, in μC/cm²": {"r²SCAN+rVV10": 0.2, "r²SCAN": 0.0, "PBEsol": 0.2, "LDA": 0.1, "methods_agree_on_the_sign": "too close to tell"}}, "r²SCAN+rVV10_structure_at_the_top_by_the_layered_hexagonal_structure": {"cell_A": [[10.129, 0.0, 0.0], [0.0, 11.696, 0.0], [0.0, 0.0, 9.2]], "fractional_positions": {"Zn": "0.9999 0.9999 0.9844; 0.1671 0.2495 0.9855; 0.0001 0.1678 0.2345; 0.9999 0.9999 0.4844; 0.1671 0.2495 0.4855; 0.0001 0.1678 0.7345; 0.0000 0.4999 0.9855; 0.9998 0.6654 0.2354; 0.1655 0.9164 0.2355; 0.0000 0.4999 0.4855; 0.9998 0.6654 0.7354; 0.1655 0.9164 0.7355; 0.4992 0.7512 0.9853; 0.4995 0.9156 0.2356; 0.4992 0.7512 0.4853; 0.4995 0.9156 0.7356; 0.8327 0.2488 0.9851; 0.6670 0.1669 0.2355; 0.8327 0.2488 0.4851; 0.6670 0.1669 0.7355; 0.6656 0.5008 0.9859; 0.8350 0.9165 0.2356; 0.6656 0.5008 0.4859; 0.8350 0.9165 0.7356", "Mg": "0.1661 0.4169 0.2351; 0.1661 0.4169 0.7351; 0.1650 0.7504 0.9852; 0.1650 0.7504 0.4852; 0.3322 0.9987 0.9852; 0.5017 0.2497 0.9856; 0.3325 0.1665 0.2357; 0.5013 0.4174 0.2354; 0.3322 0.9987 0.4852; 0.5017 0.2497 0.4856; 0.3325 0.1665 0.7357; 0.5013 0.4174 0.7354; 0.3343 0.5009 0.9860; 0.3338 0.6673 0.2356; 0.3343 0.5009 0.4860; 0.3338 0.6673 0.7356; 0.6682 0.9994 0.9848; 0.8324 0.4174 0.2348; 0.6682 0.9994 0.4848; 0.8324 0.4174 0.7348; 0.8351 0.7500 0.9853; 0.6659 0.6668 0.2352; 0.8351 0.7500 0.4853; 0.6659 0.6668 0.7352", "O": "0.0001 0.0009 0.2068; 0.1672 0.2505 0.2077; 0.0002 0.1668 0.4569; 0.1680 0.4171 0.4571; 0.0001 0.0009 0.7068; 0.1672 0.2505 0.7077; 0.0002 0.1668 0.9569; 0.1680 0.4171 0.9571; 0.9995 0.4991 0.2077; 0.1668 0.7495 0.2069; 0.0001 0.6663 0.4576; 0.1662 0.9162 0.4575; 0.9995 0.4991 0.7077; 0.1668 0.7495 0.7069; 0.0001 0.6663 0.9576; 0.1662 0.9162 0.9575; 0.3328 0.0001 0.2070; 0.4992 0.2505 0.2075; 0.3348 0.1657 0.4574; 0.4994 0.4162 0.4573; 0.3328 0.0001 0.7070; 0.4992 0.2505 0.7075; 0.3348 0.1657 0.9574; 0.4994 0.4162 0.9573; 0.3337 0.5003 0.2078; 0.4999 0.7495 0.2077; 0.3319 0.6671 0.4573; 0.5002 0.9178 0.4578; 0.3337 0.5003 0.7078; 0.4999 0.7495 0.7077; 0.3319 0.6671 0.9573; 0.5002 0.9178 0.9578; 0.6671 0.9995 0.2067; 0.8331 0.2507 0.2073; 0.6665 0.1656 0.4576; 0.8326 0.4165 0.4567; 0.6671 0.9995 0.7067; 0.8331 0.2507 0.7073; 0.6665 0.1656 0.9576; 0.8326 0.4165 0.9567; 0.6666 0.5008 0.2081; 0.8329 0.7495 0.2069; 0.6674 0.6679 0.4570; 0.8339 0.9159 0.4575; 0.6666 0.5008 0.7081; 0.8329 0.7495 0.7069; 0.6674 0.6679 0.9570; 0.8339 0.9159 0.9575"}}, "run_times": ["one route's r²SCAN+rVV10 relaxations and elastic bands in our DFT code, with starts and steps from PET-MAD (96 atoms): 746 s on 8 vCPUs (Intel Xeon).", "a search for paths with PET-MAD, and its r²SCAN+rVV10 saddles in our DFT code, 2 runs (96 atoms): 1,446 to 4,754 s each on 16 vCPUs (AMD EPYC, Intel Xeon).", "r²SCAN+rVV10 single points in our DFT code, with a search for lower electronic states and Bader charges (96 atoms): 972 s on 8 vCPUs (Intel Xeon).", "the phases, bands and saddle relaxed again in r²SCAN, in our DFT code, with steps from PET-MAD (96 atoms): 382 s on 8 vCPUs (Intel Xeon).", "r²SCAN single points in our DFT code, with a search for lower electronic states (96 atoms): 199 s on 8 vCPUs (Intel Xeon).", "the phases, bands and saddle relaxed again in PBEsol, in our DFT code, with steps from PET-MAD (96 atoms): 515 s on 8 vCPUs (Intel Xeon).", "PBEsol single points in our DFT code, with a search for lower electronic states (96 atoms): 279 s on 8 vCPUs (Intel Xeon).", "the phases, bands and saddle relaxed again in LDA, in our DFT code, with steps from PET-MAD (96 atoms): 676 s on 8 vCPUs (Intel Xeon).", "LDA single points in our DFT code, with a search for lower electronic states (96 atoms): 100 s on 8 vCPUs (Intel Xeon).", "HSE06 single points in our DFT code, with a search for lower electronic states (96 atoms): 40 s on one H100.", "r²SCAN+rVV10 single points in our DFT code, with a search for lower electronic states and Berry phases (96 atoms): 135 s on 8 vCPUs (AMD EPYC).", "r²SCAN single points in our DFT code, with a search for lower electronic states and Berry phases (96 atoms): 158 s on 8 vCPUs (Intel Xeon).", "PBEsol single points in our DFT code, with a search for lower electronic states and Berry phases (96 atoms): 220 s on 8 vCPUs (Intel Xeon).", "LDA single points in our DFT code, with a search for lower electronic states and Berry phases (96 atoms): 139 s on 8 vCPUs (Intel Xeon)."]}